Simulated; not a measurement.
{"formula": "Cu3(SeO3)2Cl2", "space_group": "C2/m", "property": "effective masses", "method": {"name": "r²SCAN+rVV10 without spin–orbit coupling or phonons, as the bare bands' conductivity masses, averaged over each edge's carriers at 300 K", "program": "The DFT code and BoltzTraP2 26.3.1", "known_error": "We have no test on magnets or on bands as narrow as its holes', whose masses depend strongly on the functional, and whose real carriers often hop as small polarons."}, "notes": ["The layers lie in the ab plane.", "A carrier's mass is the harmonic mean over directions.", "The distance to the next band is the least at one k-point, among the states within 0.1 eV of the edge.", "The moments are held in their order, which a real crystal may have lost at 300 K. Another order, even of nearly the same energy, can halve or double a heavy mass.", "The remaining notes are on the crystal's structure and ground state.", "r²SCAN binds monovalent Cu in oxides too weakly against divalent Cu and the metal, by about 0.1 eV for each Cu atom in our test against measurement. So it makes Cu₂O unstable against CuO and Cu, though the real one is stable. r²SCAN binds monovalent Cu in halides too weakly against divalent Cu and the metal, by 0.3 to 0.5 eV for each Cu atom in our tests against measurement. So it makes the real CuCl, CuBr and CuI unstable, and halides with less Cu too stable.", "Without a U, the gap in r²SCAN+rVV10 of a compound with moments on an open d shell can be several times too narrow.", "r²SCAN+rVV10 can choose the wrong magnetic order, or give one to a crystal that really has none."], "caution": "Some of these results are doubtful; see the notes after them.", "values": {"electron_mass_mₑ": 1.6, "electron_masses_by_direction_mₑ": {"along b": 0.63, "along [101]": 6.6, "at 12° from [10−1]": 13}, "electron_mass_within_layers_mₑ": 1.2, "electron_density_of_states_mass_mₑ": 2.7, "effective_density_of_conduction_states_at_300_K_per_cm3": 1.1e+20, "distance_to_the_next_conduction_band_of_its_spin_eV": 0.02, "hole_mass_mₑ": 4.2, "hole_masses_by_direction_mₑ": {"at 14° from [10−1]": 2.4, "at 3° from [101]": 4.4, "along b": 14}, "hole_mass_within_layers_mₑ": 5.1, "hole_density_of_states_mass_mₑ": 7.2, "effective_density_of_valence_states_at_300_K_per_cm3": 4.8e+20, "distance_to_the_next_valence_band_of_its_spin_eV": 0.01}, "structure": {"cell": {"a": 8.96, "b": 6.164, "c": 7.545, "beta": 110.69}, "sites": [["Cu", "2a", 0, 0, 0], ["Cu", "4i", 0.4154, 0, 0.1645], ["Se", "4i", 0.1601, 0, 0.7353], ["Cl", "4i", 0.2904, 0, 0.3722], ["O", "4i", 0.3539, 0, 0.8675], ["O", "8j", 0.0821, 0.1913, 0.8524]], "relaxed_in": "r²SCAN+rVV10", "starting_structure": "a measured one from the Crystallography Open Database"}, "ground_state": {"method": "r²SCAN+rVV10", "program": "dft", "energy_above_hull_meV_per_atom": 1, "magnetic_order": "antiferromagnetic"}, "notes_on_the_results": {"notes": ["The gap of these bands, 1.00 eV, is well under HSE06's, 3.24, but HSE06 can overstate the gaps of such compounds, so either may be the nearer.", "The magnetic cell is twice as large as the crystal's primitive cell. That folds the bands, so the next band can be the same one, brought from another wavevector."]}, "run_times": {"this_property": ["r²SCAN+rVV10 single point with band energies, 6 runs (26 atoms, 96 k-points, spin-polarised): from 20 s (bands at 1 k-point) to 95 s (bands at 290 k-points) on 16 vCPUs (AMD EPYC), summing to 6.5 min.", "BoltzTraP2, band interpolation and Boltzmann transport (26 atoms, 16 bands, 556 irreducible k-points): 7 s on 4 vCPUs (AMD EPYC).", "Together these used 1.8 vCPU-hours."]}}